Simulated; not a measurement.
{"formula": "CoSc6Se5", "space_group": "C2/m", "property": "magnetic moments under pressure", "method": {"name": "r²SCAN, from cells of slightly less and more volume with the shape and atoms relaxed, at 0 K", "program": "dft", "known_error": "In our tests of r²SCAN on three strongly magnetic metals, the net moment's fall with pressure was within 12% of the measured one in two of them, but three times too small in YFe₂, and in 29 crystals whose d ln m/d ln V was 1 or more, another meta-GGA found no magnetic order in half, and typically differed by a factor of two in the rest."}, "notes": ["The remaining notes are on the crystal's structure and ground state.", "r²SCAN can give a metal moments that are too large, or that the real one lacks, and can choose the wrong order."], "caution": "Some of these results are doubtful; see the notes after them.", "structure": {"cell": {"a": 6.715, "b": 11.639, "c": 6.7, "beta": 110.04}, "sites": [["Co", "2a", 0, 0, 0], ["Sc", "4i", 0.2219, 0, 0.7684], ["Sc", "8j", 0.2196, 0.1488, 0.223], ["Se", "2d", 0, 0.5, 0.5], ["Se", "4g", 0, 0.335, 0], ["Se", "4h", 0, 0.1749, 0.5]], "relaxed_in": "r²SCAN", "starting_structure": "a guess, made by putting other elements into another crystal's structure, and relaxing or resizing it with learned potentials"}, "values": {"log_moment_slope_with_log_volume": 1.61, "hydrostatic_bulk_modulus_GPa": 73.7}, "ground_state": {"method": "r²SCAN", "program": "dft", "energy_above_hull_meV_per_atom": 0, "magnetic_order": "antiferromagnetic"}, "notes_on_the_results": {"notes": ["Those differ slightly, which adds to the error of any difference between the runs, and can by itself fail a check.", "With 2% less and more volume (steps of 0.02 in ln V), and the shape and atoms relaxed, in the same magnetic order, the pressure changes by +1.54 and −1.41 GPa, which is a bulk modulus of 73.7 GPa. Each 1% of volume changes a by 0.33%, b by 0.34% and c by 0.33%, and the angles too.", "The integral of the spin density's size, which is 0.13 μB per atom, changes by −3.24% when squeezed and by +3.21% when stretched, so d ln m/d ln V is 1.61.", "Its elastic constants didn't settle whether the structure is mechanically stable, and these results are for it with its symmetry kept."]}, "run_times": {"this_property": ["r²SCAN relaxation in a fixed cell, 6 runs (24 atoms, 245 k-points, spin-polarised): from 86 s (3 steps) to 12 min (4 steps) on 16 vCPUs, summing to 26 min.", "r²SCAN relaxation in a fixed cell (24 atoms, 245 k-points, spin-polarised, 4 steps): 70 min on 16 vCPUs (Intel Xeon).", "Together these used 26 vCPU-hours."]}}